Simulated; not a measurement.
{"formula": "LaYNiPt", "space_group": "Amm2", "property": "plasma frequency and Fermi velocity", "method": {"name": "r²SCAN", "program": "The DFT code and BoltzTraP2 26.3.1", "known_error": "In our tests on 28 metals, its plasma frequencies missed the measured ones by 13% in the median and were mostly too high, most of all in the magnets Fe and FeSn, at 1.7 and 2.6 times the measured."}, "notes": ["BoltzTraP2 interpolated the bands from 369 irreducible k-points. The sums over the Fermi surface are at 300 K, without spin–orbit coupling. The plasma frequency is Drude's, unscreened. All electrons are taken to have one mean free path λ, which isn't calculated. Correlations that make electrons heavier are left out."], "structure": {"cell": {"a": 4.358, "b": 3.836, "c": 10.812}, "sites": [["La", "2a", 0, 0, 0], ["Y", "2b", 0.5, 0, 0.2742], ["Ni", "2b", 0.5, 0, 0.5602], ["Pt", "2a", 0, 0, 0.7198]], "relaxed_in": "r²SCAN", "starting_structure": "a calculated one from the Alexandria database"}, "values": {"plasma_frequency_eV": 4.3, "rms_fermi_velocity_1e5_m_per_s": 4.71, "resistivity_times_mean_free_path_1e-16_ohm_m2": 13.2, "lowest_plasma_frequency_eV": 3.4, "highest_plasma_frequency_eV": 4.86, "resistivity_times_mean_free_path_along_best_axis_1e-16_ohm_m2": 11.0, "resistivity_times_mean_free_path_along_worst_axis_1e-16_ohm_m2": 19.3}, "ground_state": {"method": "r²SCAN", "program": "dft", "energy_above_hull_meV_per_atom": 26, "magnetic_order": "none"}, "notes_on_the_results": {"notes": ["The plasma frequency is 4.86 eV along a, 4.51 along b and 3.40 along c, with a root mean square of 4.30. On their own k-mesh, these sums have 0.72 states per eV and atom at the Fermi level.", "The resistivity times λ is 11.0 × 10⁻¹⁶ Ω m² along a, 11.8 along b and 19.3 along c, with a harmonic mean of 13.2."]}, "run_times": {"this_property": ["r²SCAN single point with band energies, 3 runs (4 atoms, 480 k-points): from 17 s (bands at 150 k-points) to 29 s (bands at 320 k-points) on 4 vCPUs (AMD EPYC), summing to 66 s.", "BoltzTraP2, band interpolation and Boltzmann transport, 2 runs (4 atoms, 3 bands): 5 s (150 irreducible k-points) and 5 s (369 irreducible k-points) on 4 vCPUs (Intel Xeon).", "Together these used 5.1 vCPU-minutes."]}}